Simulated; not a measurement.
{"formula": "Fe2TeO6", "space_group": "P4_2/mnm", "property": "electric field gradients and quadrupole couplings", "method": {"name": "r²SCAN+U (U = 2.5 eV on Fe)", "program": "dft", "known_error": "In our tests on 74 crystals, none a known magnet or with a U, 83 quadrupole couplings lay typically 10% from the measured ones, but small ones can be far off, and in four salts with nearly degenerate d orbitals Fe's Mössbauer splittings were mostly 1.6 to 3 times too large."}, "notes": ["The gradients are for atoms at rest. Vzz is the tensor's principal value of largest size. A coupling is the size of eQVzz/h, for the isotope's tabulated quadrupole moment Q (Stone, IAEA, INDC(NDS)-0833, 2021). A site's number counts its element's sites in the structure's order.", "Spin–orbit coupling is left out, which can move the gradients at and beside Te. In our tests it moved some heavy elements' by next to nothing, and Bi's in Bi₂Se₃ by over half.", "The gradients are those of the magnetic state, whose order, uneven filling of the orbitals or slight distortion can give a site a gradient or an asymmetry that the structure's symmetry forbids. Where it makes a site's atoms differ, the largest is given. An NQR line leaves out the hyperfine field of that order, which would split it.", "The remaining notes are on the crystal's structure and ground state.", "In our tests on oxides, the gap in r²SCAN with a U missed measured ones by 0.5 eV on average, and was about as often too wide as too narrow.", "r²SCAN+U can choose the wrong magnetic order, or give one to a crystal that really has none."], "caution": "Some of these results are doubtful; see the notes after them.", "structure": {"cell": {"a": 4.618, "c": 9.125}, "sites": [["Fe", "4e", 0, 0, 0.3348], ["Te", "2a", 0, 0, 0], ["O", "4f", 0.2961, 0.2961, 0], ["O", "8j", 0.3077, 0.3077, 0.3396]], "relaxed_in": "r²SCAN+U (U = 2.5 eV on Fe)", "starting_structure": "a measured one from the Crystallography Open Database"}, "values": {"sites": {"Fe": {"Vzz_1e21_V_per_m2": 2.21, "asymmetry": 0.2}, "Te": {"Vzz_1e21_V_per_m2": -2.55, "asymmetry": 0.98}, "O1": {"Vzz_1e21_V_per_m2": 11.6, "asymmetry": 0.75, "Vzz_axis": "at right angles to c (towards a neighbouring Te)", "isotope": "17O", "quadrupole_coupling_size_MHz": 7.15, "highest_NQR_line_MHz": 1.97}, "O2": {"Vzz_1e21_V_per_m2": 10.6, "asymmetry": 0.93, "Vzz_axis": "towards a neighbouring Te", "isotope": "17O", "quadrupole_coupling_size_MHz": 6.59, "highest_NQR_line_MHz": 1.76}}}, "ground_state": {"method": "r²SCAN+U", "program": "dft", "energy_above_hull_meV_per_atom": 0, "magnetic_order": "antiferromagnetic"}, "notes_on_the_results": {"notes": ["By Löwdin's projections, O1's p orbital along the axis of Vzz holds 1.53 electrons, and the two across it 1.82 each on average; O2's p orbital along the axis of Vzz holds 1.53 electrons, and the two across it 1.81 each on average. These counts move charge from anions to cations, so they compare only between sites with like neighbours, and to about 0.03 electron. They can explain a change of tens of percent in a gradient, but no smaller one.", "Where the asymmetry is near 1, Vzz's sign and axis say little."]}, "run_times": {"this_property": ["r²SCAN+U single point with electric field gradients (18 atoms, 192 k-points, spin-polarised): 40 s on 4 vCPUs (AMD EPYC).", "r²SCAN+U single point (18 atoms, 192 k-points, spin-polarised): 50 s on 4 vCPUs (AMD EPYC).", "Together these used 6.0 vCPU-minutes."]}}